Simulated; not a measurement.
{"formula": "ZnMoF6", "space_group": "R-3", "property": "electronic permittivity and Born charges", "method": {"name": "HSE06 perturbation theory, with the ions held, on the structure from r²SCAN+U (U = 2.7 eV on Mo), in its magnetic order", "program": "dft", "known_error": "In our tests of HSE06 on 15 magnetic insulators, beside four in which it gave no value or didn't finish, the electronic permittivity was typically 6% from the measured one, and no crystal's mean error was much over 10%, except in two compounds of Eu, whose values were 20 and 51% too high, but no tested crystal had a moment on a 4d or 5d metal."}, "notes": ["The indices and the reflectance, at normal incidence, hold well below the gap and above the vibrations, and the polarisability is by Clausius and Mossotti's relation. A single permittivity is a mean over directions, and the single index and the reflectance follow from the mean electronic permittivity. The principal indices are listed lowest first, and the birefringence is their spread.", "Tensors have x along a and y in the plane of a and b, and a Born tensor is that of the atom at its site's listed position, with a row for each direction of the field.", "The structure's stability wasn't tested in HSE06.", "The remaining notes are on the crystal's structure and ground state.", "The gap in r²SCAN+U may be too narrow, but a U on Mo or W can also open a gap in a crystal that is really a metal.", "r²SCAN+U can choose the wrong magnetic order, or give one to a crystal that really has none."], "caution": "The crystal's structure or ground state is in some doubt; see the notes after the results.", "values": {"electronic_permittivity": 2.43, "refractive_index": 1.56, "principal_refractive_indices": [1.552, 1.552, 1.575], "birefringence": 0.023, "reflectance_below_the_gap": 0.048, "electronic_polarisability_Å3_per_formula_unit": 8.1, "electronic_permittivity_tensor": [[2.41, 0, 0], [0, 2.41, 0], [0, 0, 2.48]], "born_charges_e": [{"site": "Zn", "mean": 2.62, "tensor": [[2.53, -0.38, 0], [0.38, 2.53, 0], [0, 0, 2.8]]}, {"site": "Mo", "mean": 4.46, "tensor": [[4.38, 0.34, 0], [-0.34, 4.38, 0], [0, 0, 4.61]]}, {"site": "F", "mean": -1.18, "tensor": [[-1.19, -0.51, 0.62], [-0.53, -1.11, 0.54], [0.6, 0.53, -1.24]]}]}, "structure": {"cell": {"a": 5.077, "c": 14.115}, "sites": [["Zn", "3a", 0, 0, 0], ["Mo", "3b", 0, 0, 0.5], ["F", "18f", 0.0075, 0.3733, 0.2498]], "relaxed_in": "r²SCAN+U (U = 2.7 eV on Mo)", "starting_structure": "a calculated one from the Materials Project"}, "ground_state": {"method": "r²SCAN+U", "program": "dft", "energy_above_hull_meV_per_atom": 0, "magnetic_order": "ferromagnetic", "kind_of_order_is_decided_in_this_method": false}, "notes_on_the_results": {"notes": ["The remaining notes are on the crystal's structure and ground state.", "The magnetic order is undecided, since the lowest states are too close to rank with confidence.", "The gap depends on the order: in r²SCAN+U and on the same k-points, another state, with opposed spins and no net moment, has a gap that is 0.05 eV wider."]}, "run_times": {"this_property": ["HSE06 single point (8 atoms, 50 k-points, spin-polarised): 34 s on 16 vCPUs (AMD EPYC).", "HSE06 DFPT permittivity and Born charges with their ground state (8 atoms, 50 k-points, further k-points of its own for the field's response, spin-polarised): 83 s on 16 vCPUs (AMD EPYC).", "Together these used 31 vCPU-minutes."]}}